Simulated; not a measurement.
{"formula": "Na2Mn(SO4)2·2H2O", "space_group": "P2_1/c", "property": "infrared spectrum", "method": {"name": "r²SCAN+U (U = 1.7 eV on Mn), from the harmonic vibrations at Γ and the Born charges, with those charges from Berry phases, and with the electronic permittivity in HSE06", "program": "dft", "known_error": "In our tests of r²SCAN on 200 measured infrared and Raman lines of 41 crystals, half of the frequencies were within 1.6% and nine in ten within 7%, soft ones worst, but no intensity was compared with a measurement; none of those tests was on a magnet."}, "notes": ["In our tests HSE06's electronic permittivity was 5% below the measured one in MnO, and 7 to 25% below PBEsol+U's in four oxides.", "By symmetry, the optical modes are 27Ag + 27Bg, seen in Raman spectra alone; and 29Au + 28Bu, seen in infrared spectra alone.", "Only a few kinds of bond are examined in naming a mode's motion, so it may also stretch others.", "The magnetic order has less symmetry than the atoms, and the modes are averaged over its domains, so any splitting that it causes is left out.", "The lines are at their harmonic, transverse frequencies. Stability away from Γ wasn't calculated. Intensities are areas, averaged over directions and for a mole of the formula as it's written. A relative one has the largest as 100, and is null where symmetry forbids the line. Brackets give the direction of the field that is absorbed. Only the main shares of the kinetic energy are given.", "Harmonic stretches of bonds to H lie several per cent above the real ones.", "The remaining notes are on the crystal's structure and ground state.", "In our tests on oxides of divalent Mn or Ni, the gap in r²SCAN with a U was mostly too narrow, by up to 1.8 eV.", "r²SCAN+U can choose the wrong magnetic order, or give one to a crystal that really has none."], "values": {"infrared_active_lines": 57, "strongest_line_cm-1": 3304, "its_intensity_km_per_mol": 4327, "total_intensity_km_per_mol": 15997, "highest_polar_longitudinal_frequency_cm-1": 3403, "lines": [{"frequency_cm-1": 42, "symmetry": "Au (∥ b)", "relative_intensity": 0, "raman_active": false, "kinetic_energy": "O 38%, Na 30%, Mn 18%"}, {"frequency_cm-1": 47, "symmetry": "Au (∥ b)", "relative_intensity": 0, "raman_active": false, "kinetic_energy": "O 48%, Mn 25%, S 19%", "motion": "shifts SO₄ groups"}, {"frequency_cm-1": 59, "symmetry": "Bu (⊥ b)", "relative_intensity": 0, "raman_active": false, "kinetic_energy": "Na 50%, O 33%"}, {"frequency_cm-1": 68, "symmetry": "Ag", "relative_intensity": null, "raman_active": true, "kinetic_energy": "Na 58%, O 32%"}, {"frequency_cm-1": 70, "symmetry": "Au (∥ b)", "relative_intensity": 0, "raman_active": false, "kinetic_energy": "Na 43%, O 38%"}, {"frequency_cm-1": 79, "symmetry": "Bg", "relative_intensity": null, "raman_active": true, "kinetic_energy": "Na 49%, O 41%"}, {"frequency_cm-1": 86, "symmetry": "Ag", "relative_intensity": null, "raman_active": true, "kinetic_energy": "O 61%, S 23%, Na 15%", "motion": "shifts SO₄ groups"}, {"frequency_cm-1": 91, "symmetry": "Bu (⊥ b)", "relative_intensity": 0, "raman_active": false, "kinetic_energy": "O 53%, Na 26%, S 18%", "motion": "shifts SO₄ groups"}, {"frequency_cm-1": 103, "symmetry": "Ag", "relative_intensity": null, "raman_active": true, "kinetic_energy": "O 68%, Na 29%", "motion": "turns SO₄ groups"}, {"frequency_cm-1": 103, "symmetry": "Bg", "relative_intensity": null, "raman_active": true, "kinetic_energy": "O 66%, S 23%", "motion": "shifts SO₄ groups"}, {"frequency_cm-1": 107, "symmetry": "Bu (⊥ b)", "relative_intensity": 0, "raman_active": false, "kinetic_energy": "Mn 50%, O 41%"}, {"frequency_cm-1": 110, "symmetry": "Bg", "relative_intensity": null, "raman_active": true, "kinetic_energy": "Na 51%, O 45%"}, {"frequency_cm-1": 111, "symmetry": "Ag", "relative_intensity": null, "raman_active": true, "kinetic_energy": "O 50%, Na 35%"}, {"frequency_cm-1": 123, "symmetry": "Bg", "relative_intensity": null, "raman_active": true, "kinetic_energy": "O 57%, Na 31%"}, {"frequency_cm-1": 129, "symmetry": "Au (∥ b)", "relative_intensity": 0, "raman_active": false, "kinetic_energy": "O 48%, Na 42%"}, {"frequency_cm-1": 131, "symmetry": "Ag", "relative_intensity": null, "raman_active": true, "kinetic_energy": "O 70%, S 26%", "motion": "shifts SO₄ groups"}, {"frequency_cm-1": 132, "symmetry": "Bu (⊥ b)", "relative_intensity": 3, "raman_active": false, "kinetic_energy": "O 47%, Na 41%"}, {"frequency_cm-1": 134, "symmetry": "Au (∥ b)", "relative_intensity": 0, "raman_active": false, "kinetic_energy": "Na 46%, O 35%, Mn 18%"}, {"frequency_cm-1": 143, "symmetry": "Au (∥ b)", "relative_intensity": 2, "raman_active": false, "kinetic_energy": "O 48%, Mn 26%"}, {"frequency_cm-1": 150, "symmetry": "Au (∥ b)", "relative_intensity": 2, "raman_active": false, "kinetic_energy": "O 45%, Mn 41%"}, {"frequency_cm-1": 151, "symmetry": "Ag", "relative_intensity": null, "raman_active": true, "kinetic_energy": "Na 64%, O 33%"}, {"frequency_cm-1": 151, "symmetry": "Bg", "relative_intensity": null, "raman_active": true, "kinetic_energy": "O 76%, S 16%"}, {"frequency_cm-1": 153, "symmetry": "Bu (⊥ b)", "relative_intensity": 3, "raman_active": false, "kinetic_energy": "Mn 50%, O 30%"}, {"frequency_cm-1": 158, "symmetry": "Bg", "relative_intensity": null, "raman_active": true, "kinetic_energy": "Na 59%, O 31%"}, {"frequency_cm-1": 160, "symmetry": "Bu (⊥ b)", "relative_intensity": 0, "raman_active": false, "kinetic_energy": "O 87%", "motion": "turns SO₄ groups"}, {"frequency_cm-1": 165, "symmetry": "Bu (⊥ b)", "relative_intensity": 1, "raman_active": false, "kinetic_energy": "O 39%, Na 36%, Mn 21%"}, {"frequency_cm-1": 171, "symmetry": "Au (∥ b)", "relative_intensity": 0, "raman_active": false, "kinetic_energy": "O 66%, Mn 23%"}, {"frequency_cm-1": 183, "symmetry": "Ag", "relative_intensity": null, "raman_active": true, "kinetic_energy": "O 89%", "motion": "turns SO₄ groups"}, {"frequency_cm-1": 188, "symmetry": "Ag", "relative_intensity": null, "raman_active": true, "kinetic_energy": "O 66%, Na 30%"}, {"frequency_cm-1": 189, "symmetry": "Bg", "relative_intensity": null, "raman_active": true, "kinetic_energy": "O 56%, Na 37%"}, {"frequency_cm-1": 198, "symmetry": "Au (∥ b)", "relative_intensity": 0, "raman_active": false, "kinetic_energy": "O 44%, Na 32%, Mn 20%"}, {"frequency_cm-1": 199, "symmetry": "Bu (⊥ b)", "relative_intensity": 1, "raman_active": false, "kinetic_energy": "O 50%, Na 24%, Mn 23%"}, {"frequency_cm-1": 199, "symmetry": "Bg", "relative_intensity": null, "raman_active": true, "kinetic_energy": "O 86%", "motion": "turns SO₄ groups"}, {"frequency_cm-1": 209, "symmetry": "Au (∥ b)", "relative_intensity": 2, "raman_active": false, "kinetic_energy": "O 48%, Mn 40%"}, {"frequency_cm-1": 215, "symmetry": "Bg", "relative_intensity": null, "raman_active": true, "kinetic_energy": "O 84%", "motion": "turns SO₄ groups"}, {"frequency_cm-1": 222, "symmetry": "Bu (⊥ b)", "relative_intensity": 5, "raman_active": false, "kinetic_energy": "O 54%, Mn 20%, Na 20%"}, {"frequency_cm-1": 224, "symmetry": "Ag", "relative_intensity": null, "raman_active": true, "kinetic_energy": "O 74%, Na 17%"}, {"frequency_cm-1": 236, "symmetry": "Au (∥ b)", "relative_intensity": 0, "raman_active": false, "kinetic_energy": "O 60%, Mn 25%"}, {"frequency_cm-1": 239, "symmetry": "Bu (⊥ b)", "relative_intensity": 1, "raman_active": false, "kinetic_energy": "Mn 44%, O 38%"}, {"frequency_cm-1": 269, "symmetry": "Bu (⊥ b)", "relative_intensity": 4, "raman_active": false, "kinetic_energy": "O 84%", "motion": "shifts H₂O groups"}, {"frequency_cm-1": 272, "symmetry": "Ag", "relative_intensity": null, "raman_active": true, "kinetic_energy": "O 76%", "motion": "shifts H₂O groups"}, {"frequency_cm-1": 276, "symmetry": "Bg", "relative_intensity": null, "raman_active": true, "kinetic_energy": "O 85%", "motion": "shifts H₂O groups"}, {"frequency_cm-1": 278, "symmetry": "Au (∥ b)", "relative_intensity": 0, "raman_active": false, "kinetic_energy": "O 84%", "motion": "shifts H₂O groups"}, {"frequency_cm-1": 285, "symmetry": "Bg", "relative_intensity": null, "raman_active": true, "kinetic_energy": "O 57%, Na 39%", "motion": "shifts H₂O groups"}, {"frequency_cm-1": 286, "symmetry": "Bu (⊥ b)", "relative_intensity": 2, "raman_active": false, "kinetic_energy": "O 54%, Na 37%"}, {"frequency_cm-1": 286, "symmetry": "Ag", "relative_intensity": null, "raman_active": true, "kinetic_energy": "O 63%, Na 30%", "motion": "shifts H₂O groups"}, {"frequency_cm-1": 287, "symmetry": "Au (∥ b)", "relative_intensity": 0, "raman_active": false, "kinetic_energy": "O 56%, Na 39%", "motion": "shifts H₂O groups"}, {"frequency_cm-1": 375, "symmetry": "Bg", "relative_intensity": null, "raman_active": true, "kinetic_energy": "O 90%", "motion": "shifts H₂O groups"}, {"frequency_cm-1": 377, "symmetry": "Ag", "relative_intensity": null, "raman_active": true, "kinetic_energy": "O 89%", "motion": "shifts H₂O groups"}, {"frequency_cm-1": 410, "symmetry": "Au (∥ b)", "relative_intensity": 0, "raman_active": false, "kinetic_energy": "O 78%, Mn 16%", "motion": "stretches Mn–O"}, {"frequency_cm-1": 427, "symmetry": "Bu (⊥ b)", "relative_intensity": 0, "raman_active": false, "kinetic_energy": "O 70%, Mn 23%", "motion": "shifts H₂O groups"}, {"frequency_cm-1": 439, "symmetry": "Ag", "relative_intensity": null, "raman_active": true, "kinetic_energy": "O 99%", "motion": "bends SO₄ groups"}, {"frequency_cm-1": 449, "symmetry": "Bu (⊥ b)", "relative_intensity": 0, "raman_active": false, "kinetic_energy": "O 98%", "motion": "bends SO₄ groups"}, {"frequency_cm-1": 449, "symmetry": "Bg", "relative_intensity": null, "raman_active": true, "kinetic_energy": "O 98%", "motion": "bends SO₄ groups"}, {"frequency_cm-1": 455, "symmetry": "Ag", "relative_intensity": null, "raman_active": true, "kinetic_energy": "O 99%", "motion": "bends SO₄ groups"}, {"frequency_cm-1": 460, "symmetry": "Au (∥ b)", "relative_intensity": 0, "raman_active": false, "kinetic_energy": "O 97%", "motion": "bends SO₄ groups"}, {"frequency_cm-1": 462, "symmetry": "Bu (⊥ b)", "relative_intensity": 0, "raman_active": false, "kinetic_energy": "O 98%", "motion": "bends SO₄ groups"}, {"frequency_cm-1": 462, "symmetry": "Bg", "relative_intensity": null, "raman_active": true, "kinetic_energy": "O 98%", "motion": "bends SO₄ groups"}, {"frequency_cm-1": 474, "symmetry": "Au (∥ b)", "relative_intensity": 0, "raman_active": false, "kinetic_energy": "O 92%", "motion": "bends SO₄ groups"}, {"frequency_cm-1": 585, "symmetry": "Ag", "relative_intensity": null, "raman_active": true, "kinetic_energy": "O 60%, S 20%, H 19%", "motion": "bends SO₄ groups"}, {"frequency_cm-1": 585, "symmetry": "Au (∥ b)", "relative_intensity": 0, "raman_active": false, "kinetic_energy": "O 65%, S 21%", "motion": "bends SO₄ groups"}, {"frequency_cm-1": 585, "symmetry": "Bu (⊥ b)", "relative_intensity": 7, "raman_active": false, "kinetic_energy": "O 60%, H 20%, S 19%", "motion": "bends SO₄ groups"}, {"frequency_cm-1": 588, "symmetry": "Bg", "relative_intensity": null, "raman_active": true, "kinetic_energy": "O 62%, S 21%, H 17%", "motion": "bends SO₄ groups"}, {"frequency_cm-1": 599, "symmetry": "Au (∥ b)", "relative_intensity": 2, "raman_active": false, "kinetic_energy": "O 73%, S 22%", "motion": "bends SO₄ groups"}, {"frequency_cm-1": 604, "symmetry": "Bu (⊥ b)", "relative_intensity": 0, "raman_active": false, "kinetic_energy": "O 79%, S 20%", "motion": "bends SO₄ groups"}, {"frequency_cm-1": 610, "symmetry": "Bg", "relative_intensity": null, "raman_active": true, "kinetic_energy": "O 80%, S 18%", "motion": "bends SO₄ groups"}, {"frequency_cm-1": 612, "symmetry": "Ag", "relative_intensity": null, "raman_active": true, "kinetic_energy": "O 79%, S 19%", "motion": "bends SO₄ groups"}, {"frequency_cm-1": 620, "symmetry": "Au (∥ b)", "relative_intensity": 0, "raman_active": false, "kinetic_energy": "O 75%, S 23%", "motion": "bends SO₄ groups"}, {"frequency_cm-1": 621, "symmetry": "Bu (⊥ b)", "relative_intensity": 4, "raman_active": false, "kinetic_energy": "O 74%, S 22%", "motion": "bends SO₄ groups"}, {"frequency_cm-1": 625, "symmetry": "Bg", "relative_intensity": null, "raman_active": true, "kinetic_energy": "O 76%, S 21%", "motion": "bends SO₄ groups"}, {"frequency_cm-1": 626, "symmetry": "Ag", "relative_intensity": null, "raman_active": true, "kinetic_energy": "O 74%, S 21%", "motion": "bends SO₄ groups"}, {"frequency_cm-1": 674, "symmetry": "Ag", "relative_intensity": null, "raman_active": true, "kinetic_energy": "H 73%, O 24%", "motion": "turns H₂O groups"}, {"frequency_cm-1": 674, "symmetry": "Bu (⊥ b)", "relative_intensity": 3, "raman_active": false, "kinetic_energy": "H 73%, O 23%", "motion": "turns H₂O groups"}, {"frequency_cm-1": 699, "symmetry": "Au (∥ b)", "relative_intensity": 0, "raman_active": false, "kinetic_energy": "H 77%, O 21%", "motion": "turns H₂O groups"}, {"frequency_cm-1": 700, "symmetry": "Bg", "relative_intensity": null, "raman_active": true, "kinetic_energy": "H 76%, O 22%", "motion": "turns H₂O groups"}, {"frequency_cm-1": 779, "symmetry": "Ag", "relative_intensity": null, "raman_active": true, "kinetic_energy": "H 89%", "motion": "turns H₂O groups"}, {"frequency_cm-1": 785, "symmetry": "Bu (⊥ b)", "relative_intensity": 20, "raman_active": false, "kinetic_energy": "H 89%", "motion": "turns H₂O groups"}, {"frequency_cm-1": 790, "symmetry": "Bg", "relative_intensity": null, "raman_active": true, "kinetic_energy": "H 95%", "motion": "turns H₂O groups"}, {"frequency_cm-1": 793, "symmetry": "Au (∥ b)", "relative_intensity": 2, "raman_active": false, "kinetic_energy": "H 95%", "motion": "turns H₂O groups"}, {"frequency_cm-1": 835, "symmetry": "Ag", "relative_intensity": null, "raman_active": true, "kinetic_energy": "H 96%", "motion": "turns H₂O groups"}, {"frequency_cm-1": 837, "symmetry": "Bu (⊥ b)", "relative_intensity": 0, "raman_active": false, "kinetic_energy": "H 95%", "motion": "turns H₂O groups"}, {"frequency_cm-1": 872, "symmetry": "Au (∥ b)", "relative_intensity": 2, "raman_active": false, "kinetic_energy": "H 93%", "motion": "turns H₂O groups"}, {"frequency_cm-1": 876, "symmetry": "Bg", "relative_intensity": null, "raman_active": true, "kinetic_energy": "H 92%", "motion": "turns H₂O groups"}, {"frequency_cm-1": 974, "symmetry": "Au (∥ b)", "relative_intensity": 1, "raman_active": false, "kinetic_energy": "O 98%", "motion": "stretches S–O symmetrically"}, {"frequency_cm-1": 977, "symmetry": "Bg", "relative_intensity": null, "raman_active": true, "kinetic_energy": "O 99%", "motion": "stretches S–O symmetrically"}, {"frequency_cm-1": 978, "symmetry": "Bu (⊥ b)", "relative_intensity": 0, "raman_active": false, "kinetic_energy": "O 98%", "motion": "stretches S–O symmetrically"}, {"frequency_cm-1": 978, "symmetry": "Ag", "relative_intensity": null, "raman_active": true, "kinetic_energy": "O 99%", "motion": "stretches S–O symmetrically"}, {"frequency_cm-1": 1039, "symmetry": "Ag", "relative_intensity": null, "raman_active": true, "kinetic_energy": "O 54%, S 45%", "motion": "stretches S–O antisymmetrically"}, {"frequency_cm-1": 1040, "symmetry": "Bg", "relative_intensity": null, "raman_active": true, "kinetic_energy": "O 54%, S 45%", "motion": "stretches S–O antisymmetrically"}, {"frequency_cm-1": 1045, "symmetry": "Au (∥ b)", "relative_intensity": 2, "raman_active": false, "kinetic_energy": "O 54%, S 45%", "motion": "stretches S–O antisymmetrically"}, {"frequency_cm-1": 1045, "symmetry": "Bu (⊥ b)", "relative_intensity": 42, "raman_active": false, "kinetic_energy": "O 54%, S 45%", "motion": "stretches S–O antisymmetrically"}, {"frequency_cm-1": 1079, "symmetry": "Au (∥ b)", "relative_intensity": 27, "raman_active": false, "kinetic_energy": "O 56%, S 43%", "motion": "stretches S–O antisymmetrically"}, {"frequency_cm-1": 1117, "symmetry": "Bg", "relative_intensity": null, "raman_active": true, "kinetic_energy": "O 53%, S 45%", "motion": "stretches S–O antisymmetrically"}, {"frequency_cm-1": 1127, "symmetry": "Ag", "relative_intensity": null, "raman_active": true, "kinetic_energy": "O 54%, S 45%", "motion": "stretches S–O antisymmetrically"}, {"frequency_cm-1": 1136, "symmetry": "Bu (⊥ b)", "relative_intensity": 16, "raman_active": false, "kinetic_energy": "O 53%, S 45%", "motion": "stretches S–O antisymmetrically"}, {"frequency_cm-1": 1156, "symmetry": "Au (∥ b)", "relative_intensity": 8, "raman_active": false, "kinetic_energy": "O 55%, S 44%", "motion": "stretches S–O antisymmetrically"}, {"frequency_cm-1": 1171, "symmetry": "Ag", "relative_intensity": null, "raman_active": true, "kinetic_energy": "O 54%, S 44%", "motion": "stretches S–O antisymmetrically"}, {"frequency_cm-1": 1176, "symmetry": "Bg", "relative_intensity": null, "raman_active": true, "kinetic_energy": "O 56%, S 43%", "motion": "stretches S–O antisymmetrically"}, {"frequency_cm-1": 1183, "symmetry": "Bu (⊥ b)", "relative_intensity": 19, "raman_active": false, "kinetic_energy": "O 55%, S 44%", "motion": "stretches S–O antisymmetrically"}, {"frequency_cm-1": 1689, "symmetry": "Ag", "relative_intensity": null, "raman_active": true, "kinetic_energy": "H 94%", "motion": "bends H₂O groups"}, {"frequency_cm-1": 1689, "symmetry": "Bu (⊥ b)", "relative_intensity": 1, "raman_active": false, "kinetic_energy": "H 93%", "motion": "bends H₂O groups"}, {"frequency_cm-1": 1695, "symmetry": "Au (∥ b)", "relative_intensity": 6, "raman_active": false, "kinetic_energy": "H 94%", "motion": "bends H₂O groups"}, {"frequency_cm-1": 1704, "symmetry": "Bg", "relative_intensity": null, "raman_active": true, "kinetic_energy": "H 94%", "motion": "bends H₂O groups"}, {"frequency_cm-1": 3304, "symmetry": "Ag", "relative_intensity": null, "raman_active": true, "kinetic_energy": "H 93%", "motion": "stretches O–H"}, {"frequency_cm-1": 3304, "symmetry": "Bu (⊥ b)", "relative_intensity": 100, "raman_active": false, "kinetic_energy": "H 93%", "motion": "stretches O–H"}, {"frequency_cm-1": 3311, "symmetry": "Au (∥ b)", "relative_intensity": 0, "raman_active": false, "kinetic_energy": "H 94%", "motion": "stretches O–H"}, {"frequency_cm-1": 3311, "symmetry": "Bg", "relative_intensity": null, "raman_active": true, "kinetic_energy": "H 94%", "motion": "stretches O–H"}, {"frequency_cm-1": 3344, "symmetry": "Ag", "relative_intensity": null, "raman_active": true, "kinetic_energy": "H 95%", "motion": "stretches O–H"}, {"frequency_cm-1": 3344, "symmetry": "Bu (⊥ b)", "relative_intensity": 5, "raman_active": false, "kinetic_energy": "H 95%", "motion": "stretches O–H"}, {"frequency_cm-1": 3355, "symmetry": "Au (∥ b)", "relative_intensity": 66, "raman_active": false, "kinetic_energy": "H 94%", "motion": "stretches O–H"}, {"frequency_cm-1": 3401, "symmetry": "Bg", "relative_intensity": null, "raman_active": true, "kinetic_energy": "H 94%", "motion": "stretches O–H"}]}, "structure": {"cell": {"a": 5.768, "b": 12.93, "c": 5.507, "beta": 106.35}, "sites": [["Na", "4e", 0.421, 0.119, 0.7438], ["Mn", "2a", 0, 0, 0], ["H", "4e", 0.0924, 0.2071, -0.0041], ["H", "4e", 0.3195, 0.1571, 0.1842], ["S", "4e", 0.2302, 0.6177, 0.074], ["O", "4e", 0.006, 0.1685, 0.4848], ["O", "4e", 0.1906, 0.1436, 0.0269], ["O", "4e", 0.2368, 0.5421, 0.8702], ["O", "4e", 0.2776, 0.5596, 0.318], ["O", "4e", 0.4277, 0.693, 0.0912]], "relaxed_in": "r²SCAN+U (U = 1.7 eV on Mn)", "starting_structure": "a measured one from the Crystallography Open Database"}, "ground_state": {"method": "r²SCAN+U", "program": "dft", "energy_above_hull_meV_per_atom": 0, "magnetic_order": "antiferromagnetic"}, "notes_on_the_results": {"notes": ["The Born charges, as means over directions and each element's atoms, are 1.14 for Na, 2.40 for Mn, 0.69 for H, 3.46 for S and −1.44 for O. A line's dipole needn't follow from the mean Born charges, since their principal values run from 0.26 to 1.42 for H and from −2.57 to −0.85 for O."]}, "run_times": {"this_property": ["r²SCAN+U finite-difference Γ-point phonons with their ground state (76 atoms, 12 k-points, spin-polarised): 39 min on 16 vCPUs (AMD EPYC).", "r²SCAN+U single point with Berry-phase polarisation, 115 runs (76 atoms, 24 k-points, spin-polarised): 33 to 94 s each on 16 vCPUs, summing to 98 min.", "HSE06 single point (76 atoms, 6 k-points, spin-polarised): 88 s on 16 vCPUs (AMD EPYC).", "HSE06 DFPT permittivity and Born charges with their ground state (76 atoms, 6 k-points, further k-points of its own for the field's response, spin-polarised): 14 min on 32 vCPUs (AMD EPYC).", "Together these used 45 vCPU-hours."]}}